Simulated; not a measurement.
{"formula": "Ga3Al7", "space_group": "C2/m", "property": "relaxed structure and formation energy", "method": {"name": "r²SCAN", "program": "dft", "known_error": "On alloys and other crystals with few anions or none in our tests, it missed measured formation enthalpies by 0.05 eV per atom and volumes by 1.5% on average. Its competing phases and elements may have used any of our builds. Put on one zero, their energies agreed within 0.13 meV per atom in nine of ten, but about one magnetic run in fifty ended in another state."}, "notes": ["A learned potential took the relaxation's first steps, and DFT finished it. No distortion of lower symmetry was looked for, except any that an order of spins or orbitals brings, so the crystal may be unstable against one.", "The hull is built from a list of measured and predicted phases of these elements, in the same method. Most of those were relaxed by a learned potential and then loosely by DFT, which in a few left the potential's cell as it was.", "The states at the Fermi level are averaged over about 0.1 eV.", "A label such as Ga1 counts that element's sites, in the structure's order.", "The formation energy is relative to α-Ga and fcc Al.", "Our list of phases has no other structure of this formula, so none was compared."], "values": {"formation_energy_eV_per_atom": 0.061, "energy_above_hull_meV_per_atom": 61, "cohesive_energy_eV_per_atom": 3.31, "band_gap_eV": 0.0, "states_at_fermi_level_per_eV_per_atom": 0.36, "unenhanced_sommerfeld_coefficient_mJ_per_K2_per_mol_of_atoms": 0.84, "density_g_per_cm3": 4.07, "volume_Å3_per_atom": 16.23, "magnetic_order": "none", "dimensions_of_bonding": 3, "is_polar": false, "nearest_neighbours_Å": {"Ga–Al": 2.77, "Al–Al": 2.81}, "neighbours": {"Ga1": "12 Al (6 at 2.83, 2 at 2.84 and 4 at 2.86 Å) [cuboctahedron]", "Ga2": "10 Al at 2.77 to 2.86 Å and 2 Ga at 2.95 Å [cuboctahedron]", "Al1": "4 Ga (2 at 2.77 and 2 at 2.84 Å) and 8 Al (4 at 2.83 and 4 at 2.87 Å) [cuboctahedron]", "Al2": "7 Al at 2.81 to 2.87 Å and 5 Ga (2 at 2.82, 2 at 2.83 and 1 at 2.86 Å) [cuboctahedron]", "Al3": "8 Al at 2.81 to 2.85 Å and 4 Ga (2 at 2.84 and 2 at 2.86 Å) [cuboctahedron]", "Al4": "5 Ga (2 at 2.81, 2 at 2.83 and 1 at 2.86 Å) and 7 Al at 2.83 to 2.87 Å [cuboctahedron]"}, "lowest_mixture_of_other_formulas": [{"formula": "Al", "share_of_atoms": 0.7}, {"formula": "Ga", "share_of_atoms": 0.3}], "energy_above_that_mixture_meV_per_atom": 61}, "structure": {"cell": {"a": 14.469, "b": 4.047, "c": 5.688, "beta": 103.04}, "sites": [["Ga", "2a", 0, 0, 0], ["Ga", "4i", 0.1965, 0, 0.6042], ["Al", "2c", 0, 0, 0.5], ["Al", "4i", 0.2009, 0, 0.1036], ["Al", "4i", 0.4003, 0, 0.1975], ["Al", "4i", 0.3992, 0, 0.6984]], "relaxed_in": "r²SCAN", "before_relaxation": {"source": "a calculated one from the Alexandria database", "space_group": "C2/m", "cell": {"a": 14.57, "b": 4.161, "c": 5.693, "beta": 100.72}, "sites": [["Ga", "2a", 0, 0, 0], ["Ga", "4i", 0.197, 0, 0.6024], ["Al", "2c", 0, 0, 0.5], ["Al", "4i", 0.2001, 0, 0.1018], ["Al", "4i", 0.3999, 0, 0.1975], ["Al", "4i", 0.3999, 0, 0.6993]]}}, "notes_on_the_results": {"notes": ["The relaxed crystal is itself among the listed phases, one from Alexandria.", "No moments survive from a start with parallel spins."]}, "run_times": {"relaxation_and_ground_state": ["The learned potential PET-MAD, first guess at the structure, which DFT may not use (10 atoms): 10 s on 4 vCPUs (Intel Xeon).", "r²SCAN single point, 2 runs (10 atoms): 8 s (200 k-points, light settings) and 12 s (72 k-points, spin-polarised) on 4 vCPUs (AMD EPYC).", "r²SCAN single point, 2 runs (10 atoms): 6 s (200 k-points, spin-polarised, light settings) and 8 s (576 k-points) on 16 vCPUs (AMD EPYC).", "r²SCAN relaxation, 2 runs (10 atoms): 12 s (240 k-points, 11 steps) and 12 s (576 k-points, 5 steps) on 16 vCPUs (AMD EPYC).", "r²SCAN single point with band energies (10 atoms, 280 k-points, bands at 404 k-points): 9 s on 16 vCPUs (AMD EPYC).", "Together these used 15 vCPU-minutes."]}}